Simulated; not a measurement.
{"material": "In(101) on Li₃PO₄(010) (lithiophosphate structure)", "family": "metal films on oxides and halides", "design": {"metal": "In(101)", "substrate": "Li3PO4(010)"}, "interface": "In(101) on Li₃PO₄(010) (lithiophosphate structure)", "metal_structure": "body-centred tetragonal", "model": "A clean film on a clean face, at 0 K. It is strained to a common cell with at least six of its atoms to a layer, and never to a smaller one or a multiple of that, even where the two lattices match, so it usually meets the face at many different sites. The work of adhesion is the work to part them, or twice the metal's surface energy if that is less. The contact angle follows from it by the Young–Dupré equation.", "method": "r²SCAN+rVV10 with PAW at 450 eV, in the DFT code. The learned potential PET-MAD searched for the face's reconstruction and the film's placing, and DFT relaxed the lowest that it found, with the ceramic's lower half held and the film's outer layers rigid. There is no dipole correction. Each material's crystal and surface energy, and an insulator's band edges, were calculated once beforehand, and aren't among this design's timed runs.", "check_against_measurements": {"summary": "The work of adhesion was compared with published wetting, mostly read at second hand (Harding 1970, Ogino 1973, Li 1992, Gladkikh 2015, and others). Nearly all is of liquid drops, whose works were divided by 0.78, the median ratio of the liquids' measured tensions to the calculated surface energies. On 46 pairs, changes were 0.73 J/m² off, against 0.84 for predicting none, but changes of substrate alone were no better than predicting none, and Fe, Co and Ni on silica came out about 1 J/m² too low. So the least change is supported only for a change of metal. A single contact angle, fitted to all pairs, does better, at 0.60. Pairs that reacted in the laboratory were left out, though some are allowed here, such as Ti on MgO. The angle was not scored, and the height and the barrier are unchecked. Three pairs that were found later, on Y₂O₃ and BaTiO₃, were missed by 0.4 to 0.6 J/m², and leave those figures nearly as they are. Only 16 of the listed crystals were compared, so the rest are unchecked, as are films of Sb, Bi and compounds.", "properties": {"work of adhesion": {"bar": "missed, with an error in a change of 0.73 J/m² where at most 0.45 was allowed, and 73% of signs right where 80% were needed", "least_change_taken_as_resolved": "0.8 J/m²"}}, "failed": {"a work of adhesion's change between two substrates": "an error in a change of 0.68 J/m², against a bar of 0.45 and 0.60 for predicting no change"}}, "work_of_adhesion_J_per_m2": 0.37, "work_to_part_J_per_m2": 0.37, "work_to_part_before_sides_relax_J_per_m2": 0.44, "work_to_part_by_PET_MAD_J_per_m2": 0.15, "given_back_as_sides_relax_J_per_m2": {"film": 0.04, "ceramic": 0.03}, "contact_angle_degrees": 106, "metal_surface_energy_J_per_m2": 0.52, "ceramic_surface_energy_mean_of_both_faces_J_per_m2": 0.69, "first_layer_above_highest_ceramic_atom_angstrom": 2.9, "first_layer_to_nearest_ceramic_atom": {"In–Li": {"least_angstrom": 3.2, "mean_angstrom": 3.29, "film_atoms": 6, "film_atoms_near_the_least": 6, "near_means_within_angstrom": 0.35}, "In–O": {"least_angstrom": 2.68, "mean_angstrom": 3.28, "film_atoms": 6, "film_atoms_near_the_least": 2, "near_means_within_angstrom": 0.35}, "In–P": {"least_angstrom": 3.58, "mean_angstrom": 4.21, "film_atoms": 6, "film_atoms_near_the_least": 2, "near_means_within_angstrom": 0.35}}, "in_the_top_angstrom_of_a_cell_of_the_bare_face": "3 O, 3 Li and 1 P", "area_angstrom2": 58.3, "film_principal_strains": [0.0291, -0.0059], "angle_as_laid_between_film_shortest_in_plane_bond_and_face_shortest_repeat_degrees": 0.0, "k_mesh": [4, 3, 1], "electron_barrier_with_HSE06_edges_eV": 4.0, "ceramic_HSE06_gap_on_its_mesh_eV": 8.09, "barrier_range_over_the_middle_atoms_eV": 0.14, "barrier_definition": "The bulk's HSE06 conduction edge, lined up on the electrostatic potential at the slab's middle atoms, less the slab's r²SCAN+rVV10 Fermi level. The range is the span of those atoms' line-ups. That span is between single sites of a thin, relaxed slab, and isn't the mean's error. In 173 test designs the innermost atoms alone moved the mean by at most about 0.25 eV.", "bulk_HSE06_and_r2SCAN_edges_seconds_on_16_CPUs": 37, "crystals": ["Li₃PO₄ is indexed in Pmn21, with a = 6.056 Å, b = 5.193 Å, c = 4.814 Å, as DFT relaxed it. It started from the Crystallography Open Database's entry 9012500, which PET-MAD relaxed first."], "structure_relaxed_by_PET_MAD": {"cell_angstrom": [[0.0, 6.056, 0.0], [-9.628, 0.0, 0.0], [0.0, 0.0, 30.425]], "elements": ["Li", "Li", "Li", "Li", "O", "O", "O", "O", "O", "O", "P", "P", "Li", "Li", "O", "O", "O", "O", "Li", "Li", "P", "P", "O", "O", "O", "O", "O", "O", "Li", "Li", "Li", "Li", "Li", "Li", "Li", "Li", "O", "O", "O", "O", "O", "O", "P", "P", "Li", "Li", "O", "O", "O", "O", "Li", "Li", "P", "P", "O", "O", "O", "O", "O", "O", "Li", "Li", "Li", "Li", "In", "In", "In", "In", "In", "In", "In", "In", "In", "In", "In", "In", "In", "In", "In", "In", "In", "In", "In", "In", "In", "In", "In", "In"], "positions_angstrom": [[-4.736, 1.494, 5.554], [-9.55, 1.494, 5.554], [-4.736, 4.559, 5.559], [-9.55, 4.559, 5.559], [-2.878, 1.28, 5.5], [-7.692, 1.28, 5.5], [-2.877, 4.775, 5.501], [-7.691, 4.775, 5.501], [-0.82, 0.001, 6.161], [-5.634, 0.001, 6.161], [-2.374, 6.056, 6.186], [-7.188, 6.056, 6.186], [-2.407, 3.028, 6.254], [-7.221, 3.028, 6.254], [-0.439, 3.028, 6.551], [-5.253, 3.028, 6.551], [-2.839, 6.055, 7.674], [-7.653, 6.055, 7.674], [-4.811, 6.056, 7.948], [-9.625, 6.056, 7.948], [-4.763, 3.028, 8.024], [-9.577, 3.028, 8.024], [-3.226, 3.029, 8.049], [-8.04, 3.029, 8.049], [-0.468, 1.761, 8.741], [-5.282, 1.761, 8.741], [-0.468, 4.295, 8.741], [-5.282, 4.295, 8.741], [-2.399, 1.497, 8.813], [-7.213, 1.497, 8.813], [-2.399, 4.559, 8.813], [-7.213, 4.559, 8.813], [-4.803, 1.515, 10.594], [-9.624, 1.532, 10.604], [-4.815, 4.506, 10.605], [-9.616, 4.529, 10.596], [-2.868, 1.263, 10.695], [-7.69, 1.262, 10.704], [-2.875, 4.78, 10.699], [-7.684, 4.78, 10.702], [-0.815, -0.007, 11.394], [-5.63, -0.009, 11.387], [-2.354, -0.006, 11.408], [-7.169, -0.007, 11.414], [-2.406, 3.022, 11.47], [-7.225, 3.021, 11.482], [-0.432, 3.052, 11.76], [-5.251, 2.987, 11.768], [-2.85, -0.005, 12.882], [-7.655, -0.008, 12.892], [-4.808, -0.019, 13.143], [-9.617, -0.019, 13.174], [-4.774, 3.025, 13.238], [-9.589, 3.006, 13.232], [-3.227, 3.008, 13.276], [-8.042, 3.04, 13.28], [-0.467, 1.726, 13.906], [-5.292, 1.747, 13.972], [-0.497, 4.263, 13.984], [-5.285, 4.301, 13.919], [-2.334, 1.507, 13.918], [-7.2, 1.514, 13.94], [-2.384, 4.539, 13.913], [-7.156, 4.546, 13.958], [-7.109, 3.576, 17.147], [-4.979, 7.35, 16.472], [-10.241, 3.956, 16.547], [-8.153, 6.568, 17.013], [-3.899, 4.295, 16.902], [-11.392, 6.99, 17.041], [-5.301, 2.641, 19.628], [-3.58, 5.772, 19.608], [-8.629, 2.588, 19.636], [-6.722, 5.678, 19.628], [-11.781, 2.737, 19.56], [-10.005, 5.624, 19.62], [-5.285, 4.504, 22.225], [-3.68, 7.532, 22.225], [-8.495, 4.504, 22.225], [-6.89, 7.532, 22.225], [-11.704, 4.504, 22.225], [-10.099, 7.532, 22.225], [-6.89, 3.299, 24.924], [-5.285, 6.327, 24.924], [-10.099, 3.299, 24.924], [-8.495, 6.327, 24.924], [-3.68, 3.299, 24.924], [-11.704, 6.327, 24.924]]}, "structure_relaxed_by_DFT": {"cell_angstrom": [[0.0, 6.056, 0.0], [-9.628, 0.0, 0.0], [0.0, 0.0, 30.425]], "elements": ["Li", "Li", "Li", "Li", "O", "O", "O", "O", "O", "O", "P", "P", "Li", "Li", "O", "O", "O", "O", "Li", "Li", "P", "P", "O", "O", "O", "O", "O", "O", "Li", "Li", "Li", "Li", "Li", "Li", "Li", "Li", "O", "O", "O", "O", "O", "O", "P", "P", "Li", "Li", "O", "O", "O", "O", "Li", "Li", "P", "P", "O", "O", "O", "O", "O", "O", "Li", "Li", "Li", "Li", "In", "In", "In", "In", "In", "In", "In", "In", "In", "In", "In", "In", "In", "In", "In", "In", "In", "In", "In", "In", "In", "In", "In", "In"], "positions_angstrom": [[-4.736, 1.494, 5.554], [-9.55, 1.494, 5.554], [-4.736, 4.559, 5.559], [-9.55, 4.559, 5.559], [-2.878, 1.28, 5.5], [-7.692, 1.28, 5.5], [-2.877, 4.775, 5.501], [-7.691, 4.775, 5.501], [-0.82, 0.001, 6.161], [-5.634, 0.001, 6.161], [-2.374, 6.056, 6.186], [-7.188, 6.056, 6.186], [-2.407, 3.028, 6.254], [-7.221, 3.028, 6.254], [-0.439, 3.028, 6.551], [-5.253, 3.028, 6.551], [-2.839, 6.055, 7.674], [-7.653, 6.055, 7.674], [-4.811, 6.056, 7.948], [-9.625, 6.056, 7.948], [-4.763, 3.028, 8.024], [-9.577, 3.028, 8.024], [-3.226, 3.029, 8.049], [-8.04, 3.029, 8.049], [-0.468, 1.761, 8.741], [-5.282, 1.761, 8.741], [-0.468, 4.295, 8.741], [-5.282, 4.295, 8.741], [-2.399, 1.497, 8.813], [-7.213, 1.497, 8.813], [-2.399, 4.559, 8.813], [-7.213, 4.559, 8.813], [-4.805, 1.52, 10.612], [-9.625, 1.534, 10.622], [-4.811, 4.511, 10.621], [-9.618, 4.53, 10.613], [-2.872, 1.262, 10.691], [-7.692, 1.264, 10.697], [-2.878, 4.784, 10.695], [-7.69, 4.786, 10.693], [-0.819, -0.005, 11.392], [-5.633, -0.006, 11.384], [-2.36, -0.005, 11.414], [-7.174, -0.004, 11.416], [-2.406, 3.022, 11.487], [-7.221, 3.026, 11.491], [-0.437, 3.05, 11.748], [-5.252, 2.999, 11.753], [-2.856, -0.004, 12.884], [-7.662, -0.004, 12.889], [-4.825, -0.009, 13.163], [-9.632, -0.014, 13.189], [-4.785, 3.025, 13.233], [-9.598, 3.013, 13.228], [-3.235, 3.008, 13.27], [-8.049, 3.041, 13.268], [-0.478, 1.731, 13.895], [-5.31, 1.751, 13.948], [-0.506, 4.274, 13.96], [-5.295, 4.306, 13.906], [-2.35, 1.505, 13.961], [-7.212, 1.52, 13.973], [-2.399, 4.538, 13.949], [-7.169, 4.546, 13.981], [-7.13, 3.749, 17.122], [-4.965, 7.3, 16.559], [-10.268, 3.947, 16.623], [-8.164, 6.761, 16.999], [-3.932, 4.22, 16.908], [-11.363, 6.988, 17.052], [-5.358, 2.628, 19.529], [-3.525, 5.794, 19.523], [-8.677, 2.633, 19.556], [-6.652, 5.73, 19.535], [-11.828, 2.782, 19.498], [-9.915, 5.618, 19.535], [-5.27, 4.48, 22.051], [-3.665, 7.508, 22.051], [-8.479, 4.48, 22.051], [-6.874, 7.508, 22.051], [-11.688, 4.48, 22.051], [-10.084, 7.508, 22.051], [-6.874, 3.274, 24.75], [-5.27, 6.302, 24.75], [-10.084, 3.274, 24.75], [-8.479, 6.302, 24.75], [-3.665, 3.274, 24.75], [-11.688, 6.302, 24.75]]}, "run_times": ["search of a film's placings with PET-MAD (88 atoms): 68 s on 16 vCPUs (AMD EPYC).", "r²SCAN+rVV10 relaxation of a slab, 5 runs (24 to 88 atoms): 27 to 184 s each on 16 vCPUs (AMD EPYC).", "r²SCAN+rVV10 levels of a slab (88 atoms): 83 s on 16 vCPUs (AMD EPYC)."]}